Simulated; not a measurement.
{"formula": "Te", "space_group": "Pm-3m", "property": "Bader charges", "method": {"name": "r²SCAN+rVV10, with Bader's analysis of the density", "program": "our DFT code", "known_error": "In our tests on over 100 crystals, our DFT code's and VASP's mean charges of an element differed by 0.01 e in the median, and by about 0.3 e at most, in perchlorates, where our DFT code's match a calculation with all the electrons."}, "notes": ["A Bader charge is not an oxidation state: in a salt it's usually smaller, and in an alloy it also counts how the atoms share the space.", "Our own script averages the atoms' charges, and gives any maximum of the density on a bond between two like atoms of a non-metal or metalloid to those atoms.", "Electrons between the atoms, as in an electride, count as an atom's unless the density has a maximum there.", "The values leave out spin–orbit coupling."], "structure": {"cell": {"a": 3.171}, "sites": [["Te", "1a", 0, 0, 0]], "relaxed_in": "r²SCAN+rVV10", "starting_structure": "a calculated one from the Materials Project"}, "values": {"mean_charges_e": {"Te": 0.0}, "mean_basin_volumes_Å3": {"Te": 31.9}}, "ground_state": {"method": "r²SCAN+rVV10", "program": "our DFT code", "energy_above_hull_meV_per_atom": 66, "magnetic_order": "none"}, "notes_on_the_results": {"notes": ["The remaining notes are on the crystal's structure and ground state.", "The crystal's relaxation began in space group Pmc2_1 with 4 atoms in the primitive cell, and ended within 0.03 Å of the higher symmetry of space group Pm-3m.", "The crystal lies 66 meV per atom above another structure of this formula, a measured one (COD 9008580) in space group P3_221, whose strongest bonds, judged by their lengths, form chains."]}, "run_times": {"this_property": ["Our DFT code, r²SCAN+rVV10 single point with Bader charges (1 atom, 6,300 k-points): 9 s on 4 vCPUs (AMD EPYC)."]}}